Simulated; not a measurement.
{"formula": "Ag3TeS4", "space_group": "I-42m", "property": "relaxed structure and formation energy", "method": {"name": "r²SCAN+rVV10", "program": "dft", "known_error": "On compounds with a large volume per atom in our tests, it missed measured formation enthalpies by 0.06 eV per atom and volumes by 1.7% on average. Its competing phases and elements may have used any of our builds. Put on one zero, their energies agreed within 0.13 meV per atom in nine of ten, but about one magnetic run in fifty ended in another state."}, "notes": ["A learned potential took the relaxation's first steps, and DFT finished it. No distortion of lower symmetry was looked for, except any that an order of spins or orbitals brings, so the crystal may be unstable against one.", "The values with spin–orbit coupling rest on a further run, with no atom moved. All the others leave it out.", "The hull is built from a list of measured and predicted phases of these elements, in the same method. Most of those were relaxed by a learned potential and then loosely by DFT, which in a few left the potential's cell as it was.", "In our tests the cohesive energies of 22 transition metals missed by 0.4 eV per atom on average, and a compound carries its elements' errors in proportion.", "The states at the Fermi level are averaged over about 0.1 eV.", "A label such as Ag1 counts that element's sites, in the structure's order.", "The formation energy is relative to fcc Ag, trigonal Te and orthorhombic S₈.", "Our list of phases has no other structure of this formula, so none was compared."], "values": {"formation_energy_eV_per_atom": 0.055, "energy_above_hull_meV_per_atom": 143, "cohesive_energy_eV_per_atom": 2.99, "band_gap_eV": 0.0, "states_at_fermi_level_per_eV_per_atom": 0.42, "unenhanced_sommerfeld_coefficient_mJ_per_K2_per_mol_of_atoms": 0.99, "density_g_per_cm3": 4.97, "volume_Å3_per_atom": 24.21, "magnetic_order": "none", "formation_energy_with_spin_orbit_eV_per_atom": 0.06, "band_gap_with_spin_orbit_eV": 0.0, "states_at_fermi_level_with_spin_orbit_per_eV_per_atom": 0.42, "dimensions_of_bonding": 3, "is_polar": false, "nearest_neighbours_Å": {"Te–S": 2.49, "Ag–S": 2.51}, "neighbours": {"Ag1": "4 S at 2.52 Å [AgS₄ tetrahedron]", "Ag2": "4 S at 2.51 Å [AgS₄ tetrahedron]", "Te": "4 S at 2.49 Å [TeS₄ tetrahedron]", "S": "1 Te at 2.49 Å and 3 Ag (2 at 2.51 and 1 at 2.52 Å)"}, "lowest_mixture_of_other_formulas": [{"formula": "Ag2TeS3", "space_group": "Cc", "share_of_atoms": 0.75, "formation_energy_eV_per_atom": -0.085, "structure_is_from": "the Materials Project"}, {"formula": "AgS2", "space_group": "Pa-3", "share_of_atoms": 0.125, "formation_energy_eV_per_atom": -0.093, "structure_is_by_analogy": true}, {"formula": "Ag2S", "space_group": "P2_1/c", "share_of_atoms": 0.125, "formation_energy_eV_per_atom": -0.107, "structure_is_from": "the Materials Project"}], "energy_above_that_mixture_meV_per_atom": 143}, "structure": {"cell": {"a": 5.851, "c": 11.318}, "sites": [["Ag", "2a", 0, 0, 0], ["Ag", "4d", 0, 0.5, 0.25], ["Te", "2b", 0, 0, 0.5], ["S", "8i", 0.2473, 0.2473, 0.3753]], "relaxed_in": "r²SCAN+rVV10", "before_relaxation": {"source": "a calculated one from the Alexandria database", "space_group": "I-42m", "cell": {"a": 5.907, "c": 11.575}, "sites": [["Ag", "2a", 0, 0, 0], ["Ag", "4d", 0, 0.5, 0.25], ["Te", "2b", 0, 0, 0.5], ["S", "8i", 0.2463, 0.2463, 0.3753]]}}, "notes_on_the_results": {"notes": ["Through its 4 S, each Ag shares corners with 8 Ag (Ag–S–Ag 108 to 111°) and 4 Te. Through its 4 S, Te shares corners with 12 Ag.", "No lower state came from starting with parallel or opposed spins. The first, coarse run had moments, which died in the relaxation."]}, "run_times": {"relaxation_and_ground_state": ["The learned potential PET-MAD, first guess at the structure, which DFT may not use (8 atoms): 13 s on 4 vCPUs (Intel Xeon).", "r²SCAN+rVV10 single point, 8 runs (8 atoms): from 9 s (200 k-points, light settings) to 19 s (200 k-points, spin-polarised, light settings) on 4 vCPUs (AMD EPYC), summing to 1.9 min.", "r²SCAN+rVV10 single point, 4 runs (spin-polarised, light settings): from 14 s (8 atoms, 200 k-points) to 22 s (16 atoms, 108 k-points) on 16 vCPUs (AMD EPYC), summing to 64 s.", "r²SCAN+rVV10 relaxation, 2 runs (8 atoms, 200 k-points, spin-polarised, 6 steps): 16 to 17 s each on 16 vCPUs (AMD EPYC).", "r²SCAN+rVV10 single point with band energies (8 atoms, 245 k-points, bands at 105 k-points): 11 s on 16 vCPUs (AMD EPYC).", "r²SCAN+rVV10 single point with density of states (8 atoms, 5×5×5 k-mesh, 10×10×10 k-mesh for the density of states): 9 s on 16 vCPUs (AMD EPYC).", "r²SCAN+rVV10+SOC single point with density of states (8 atoms, 5×5×5 k-mesh, 10×10×10 k-mesh for the density of states): 21 s on 16 vCPUs (AMD EPYC).", "Together these used 45 vCPU-minutes."]}}